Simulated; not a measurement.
{"formula": "WO3", "space_group": "Pbcm", "property": "relaxed structure and ground state", "method": {"name": "PBE", "program": "dft", "in_general": "The crystal is relaxed with density functional theory in a plane-wave PAW code, using PBE, a GGA functional, with spin. DFT starts from a learned potential's guess (PET-MAD or PET-OMat) where that lies near the starting structure, and from the starting structure too where the guess goes far. A few collinear magnetic orders are tried wherever a moment survives, and the relaxation keeps the starting symmetry unless such an order lowers it. All this is at 0 K, for perfectly ordered crystals, without zero-point energy, spin–orbit coupling, a Hubbard U or long-range dispersion forces."}, "structure": {"cell": {"a": 3.943, "b": 7.74, "c": 7.513}, "sites": [["W", "4d", 0.0593, 0.0289, 0.25], ["O", "4a", 0, 0, 0], ["O", "4d", 0.0072, 0.2587, 0.25], ["O", "4d", 0.4928, 0.5125, 0.25]], "relaxed_in": "PBE", "starting_structure": "a measured one from the Crystallography Open Database", "before_relaxation": {"space_group": "P2_1/c", "cell": {"a": 7.306, "b": 7.54, "c": 10.527, "beta": 133.06}, "sites": [["W", "4e", 0.0269, 0.0353, 0.2807], ["W", "4e", 0.4606, 0.5269, 0.7141], ["O", "4e", 0.0219, 0.2432, 0.7318], ["O", "4e", 0.2088, 0.016, 0.9944], ["O", "4e", 0.2219, 0.0383, 0.5046], ["O", "4e", 0.2813, 0.5364, 0.2839], ["O", "4e", 0.2919, 0.535, 0.7894], ["O", "4e", 0.4992, 0.7395, 0.2152]]}}, "values": {"volume_Å3_per_atom": 14.33, "density_g_per_cm3": 6.72, "formation_energy_eV_per_atom": -2.169, "band_gap_eV": 1.35, "least_direct_gap_eV": 1.35, "magnetic_order": "none"}, "measured": ["The calculation began from the structure of COD 2106382 (Loopstra and Rietveld, Acta Crystallographica B 25, 1420, 1969)."], "notes_on_the_results": {"notes": ["Relaxed WO₃: space group Pbcm, 16 atoms in the primitive cell, 14.33 Å³ per atom, 6.72 g/cm³", "The crystal began in space group P2_1/c with 32 atoms in the primitive cell, and ended within 0.03 Å of this higher symmetry.", "Neighbours: W has 6 O at 1.77 to 2.18 Å [WO₆ octahedron, uneven bonds, angles 80 to 101°]. O1 has 2 W at 1.91 Å (180° apart). O2 has 2 W at 1.79 and 2.11 Å (179° apart). O3 has 2 W at 1.77 and 2.18 Å (173° apart). The shortest W–W distance is 3.81 Å.", "The strongest bonds, judged by their lengths, form a three-dimensional network, which would be layers without the W–O bonds of 2.18 Å or more.", "DFT ends in this structure both from the starting structure and from a learned potential's guess.", "Formation energy: −2.169 eV per atom, from bcc W (space group Im-3m) and O₂ molecules.", "Magnetism: no moments survive from a start with parallel spins.", "Band gap (PBE): 1.35 eV, direct, at Γ. The valence bands are as high at the zone-boundary point k = (0.5, 0, 0), to within 0.01 eV. Here k is in the reciprocal axes of the conventional cell."]}, "run_times": {"this_calculation": ["The learned potential PET-MAD, first guess at the structure, which DFT may not use (32 atoms): 19 s on 4 vCPUs (Intel Xeon).", "PBE single point, 4 runs: from 10 s (16 atoms, 54 k-points, spin-polarised) to 53 s (32 atoms, 24 k-points, spin-polarised) on 4 vCPUs (Intel Xeon), summing to 2.1 min.", "PBE relaxation, 4 runs (32 atoms): from 20 s (3×3×3 k-mesh, 6 steps) to 51 s (3×3×3 k-mesh, 12 steps) on 16 vCPUs, summing to 2.0 min.", "PBE relaxation (16 atoms, 54 k-points, 2 steps): 7 s on 4 vCPUs (Intel Xeon).", "PBE single point with band energies, 2 runs (16 atoms, 54 k-points): 9 s (bands at 15 k-points) and 15 s (bands at 69 k-points) on 4 vCPUs (Intel Xeon).", "Together these used 44 vCPU-minutes."]}}